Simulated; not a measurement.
{"formula": "CsFePO4·6H2O", "space_group": "Imm2", "property": "infrared spectrum", "method": {"name": "r²SCAN+U (U = 2.5 eV on Fe), from the harmonic vibrations at Γ and the Born charges, with those charges from Berry phases, and with the electronic permittivity in HSE06", "program": "dft", "known_error": "In our tests of r²SCAN on 200 measured infrared and Raman lines of 41 crystals, half of the frequencies were within 1.6% and nine in ten within 7%, soft ones worst, but no intensity was compared with a measurement; none of those tests was on a magnet."}, "notes": ["In our tests HSE06's electronic permittivity was 5% below the measured one in MnO, and 7 to 25% below PBEsol+U's in four oxides.", "By symmetry, the optical modes are 13A2, seen in Raman spectra alone; and 21A1 + 19B1 + 19B2, seen in both Raman and infrared spectra.", "Only a few kinds of bond are examined in naming a mode's motion, so it may also stretch others.", "The lines are at their harmonic, transverse frequencies, and a negative one is imaginary. Stability away from Γ wasn't calculated. Intensities are areas, averaged over directions and for a mole of the formula as it's written. A relative one has the largest as 100, and is null where symmetry forbids the line. Brackets give the direction of the field that is absorbed. Only the main shares of the kinetic energy are given.", "Harmonic stretches of bonds to H lie several per cent above the real ones.", "The remaining notes are on the crystal's structure and ground state.", "In our tests on oxides, the gap in r²SCAN with a U missed measured ones by 0.5 eV on average, and was about as often too wide as too narrow.", "r²SCAN+U can choose the wrong magnetic order, or give one to a crystal that really has none.", "With a U, an order of the d orbitals can distort a crystal far more than it really does."], "caution": "Some of these results are doubtful; see the notes after them.", "structure": {"cell": {"a": 6.942, "b": 7.243, "c": 10.116}, "sites": [["Cs", "2a", 0, 0, 0], ["Fe", "2b", 0, 0.5, 0.2661], ["H", "4c", 0.3834, 0, 0.4954], ["H", "4d", 0, 0.3842, 0.5258], ["H", "8e", 0.1732, 0.1992, 0.6993], ["H", "8e", 0.215, 0.1833, 0.3159], ["P", "2a", 0, 0, 0.4976], ["O", "2b", 0, 0.5, 0.0518], ["O", "2b", 0, 0.5, 0.4739], ["O", "4c", 0.1814, 0, 0.4088], ["O", "4d", 0, 0.174, 0.5862], ["O", "8e", 0.2268, 0.3032, 0.269]], "relaxed_in": "r²SCAN+U (U = 2.5 eV on Fe)", "starting_structure": "a calculated one from the Materials Project"}, "values": {"infrared_active_lines": 59, "strongest_line_cm-1": null, "as_calculated_for_the_unstable_structure": {"strongest_line_cm-1": 3090, "its_intensity_km_per_mol": 5313, "total_intensity_km_per_mol": 35878, "highest_polar_longitudinal_frequency_cm-1": 3339, "lines": [{"frequency_cm-1": -78, "symmetry": "B2 (∥ b)", "relative_intensity": 0, "raman_active": true, "kinetic_energy": "O 95%", "motion": "shifts H₂O groups"}, {"frequency_cm-1": -33, "symmetry": "B1 (∥ a)", "relative_intensity": 0, "raman_active": true, "kinetic_energy": "O 91%", "motion": "shifts H₂O groups"}, {"frequency_cm-1": 21, "symmetry": "A2", "relative_intensity": null, "raman_active": true, "kinetic_energy": "O 97%", "motion": "shifts H₂O groups"}, {"frequency_cm-1": 34, "symmetry": "B2 (∥ b)", "relative_intensity": 0, "raman_active": true, "kinetic_energy": "Cs 64%, O 24%"}, {"frequency_cm-1": 47, "symmetry": "A1 (∥ c)", "relative_intensity": 0, "raman_active": true, "kinetic_energy": "Cs 66%, O 22%"}, {"frequency_cm-1": 51, "symmetry": "B1 (∥ a)", "relative_intensity": 0, "raman_active": true, "kinetic_energy": "Cs 59%, O 30%"}, {"frequency_cm-1": 86, "symmetry": "B1 (∥ a)", "relative_intensity": 0, "raman_active": true, "kinetic_energy": "O 78%"}, {"frequency_cm-1": 89, "symmetry": "B2 (∥ b)", "relative_intensity": 0, "raman_active": true, "kinetic_energy": "O 90%"}, {"frequency_cm-1": 100, "symmetry": "B1 (∥ a)", "relative_intensity": 0, "raman_active": true, "kinetic_energy": "O 95%", "motion": "turns PO₄ groups"}, {"frequency_cm-1": 103, "symmetry": "A2", "relative_intensity": null, "raman_active": true, "kinetic_energy": "O 96%", "motion": "turns PO₄ groups"}, {"frequency_cm-1": 112, "symmetry": "B2 (∥ b)", "relative_intensity": 0, "raman_active": true, "kinetic_energy": "O 92%", "motion": "shifts H₂O groups"}, {"frequency_cm-1": 127, "symmetry": "A1 (∥ c)", "relative_intensity": 0, "raman_active": true, "kinetic_energy": "O 72%"}, {"frequency_cm-1": 150, "symmetry": "B2 (∥ b)", "relative_intensity": 2, "raman_active": true, "kinetic_energy": "Fe 53%, O 38%"}, {"frequency_cm-1": 172, "symmetry": "B1 (∥ a)", "relative_intensity": 2, "raman_active": true, "kinetic_energy": "O 49%, Fe 45%"}, {"frequency_cm-1": 175, "symmetry": "A1 (∥ c)", "relative_intensity": 2, "raman_active": true, "kinetic_energy": "O 55%, Fe 40%"}, {"frequency_cm-1": 240, "symmetry": "A2", "relative_intensity": null, "raman_active": true, "kinetic_energy": "O 91%", "motion": "shifts H₂O groups"}, {"frequency_cm-1": 268, "symmetry": "A2", "relative_intensity": null, "raman_active": true, "kinetic_energy": "O 89%", "motion": "shifts H₂O groups"}, {"frequency_cm-1": 269, "symmetry": "B1 (∥ a)", "relative_intensity": 0, "raman_active": true, "kinetic_energy": "O 89%", "motion": "shifts H₂O groups"}, {"frequency_cm-1": 283, "symmetry": "B2 (∥ b)", "relative_intensity": 0, "raman_active": true, "kinetic_energy": "O 88%", "motion": "shifts H₂O groups"}, {"frequency_cm-1": 288, "symmetry": "A1 (∥ c)", "relative_intensity": 1, "raman_active": true, "kinetic_energy": "O 91%", "motion": "shifts H₂O groups"}, {"frequency_cm-1": 301, "symmetry": "B1 (∥ a)", "relative_intensity": 5, "raman_active": true, "kinetic_energy": "O 88%", "motion": "shifts H₂O groups"}, {"frequency_cm-1": 304, "symmetry": "B2 (∥ b)", "relative_intensity": 9, "raman_active": true, "kinetic_energy": "O 86%", "motion": "shifts H₂O groups"}, {"frequency_cm-1": 305, "symmetry": "A1 (∥ c)", "relative_intensity": 6, "raman_active": true, "kinetic_energy": "O 87%", "motion": "shifts H₂O groups"}, {"frequency_cm-1": 363, "symmetry": "B2 (∥ b)", "relative_intensity": 0, "raman_active": true, "kinetic_energy": "O 68%, Fe 21%", "motion": "shifts H₂O groups"}, {"frequency_cm-1": 382, "symmetry": "A1 (∥ c)", "relative_intensity": 0, "raman_active": true, "kinetic_energy": "O 67%, Fe 23%", "motion": "shifts H₂O groups"}, {"frequency_cm-1": 392, "symmetry": "B1 (∥ a)", "relative_intensity": 1, "raman_active": true, "kinetic_energy": "O 66%, Fe 25%", "motion": "shifts H₂O groups"}, {"frequency_cm-1": 409, "symmetry": "A1 (∥ c)", "relative_intensity": 0, "raman_active": true, "kinetic_energy": "O 89%", "motion": "shifts H₂O groups"}, {"frequency_cm-1": 454, "symmetry": "A2", "relative_intensity": null, "raman_active": true, "kinetic_energy": "O 95%", "motion": "bends PO₄ groups"}, {"frequency_cm-1": 466, "symmetry": "A1 (∥ c)", "relative_intensity": 0, "raman_active": true, "kinetic_energy": "O 97%", "motion": "bends PO₄ groups"}, {"frequency_cm-1": 545, "symmetry": "B1 (∥ a)", "relative_intensity": 1, "raman_active": true, "kinetic_energy": "O 72%, P 21%", "motion": "bends PO₄ groups"}, {"frequency_cm-1": 560, "symmetry": "A1 (∥ c)", "relative_intensity": 2, "raman_active": true, "kinetic_energy": "O 74%, P 21%", "motion": "bends PO₄ groups"}, {"frequency_cm-1": 564, "symmetry": "B2 (∥ b)", "relative_intensity": 3, "raman_active": true, "kinetic_energy": "O 74%, P 20%", "motion": "bends PO₄ groups"}, {"frequency_cm-1": 677, "symmetry": "B1 (∥ a)", "relative_intensity": 0, "raman_active": true, "kinetic_energy": "H 98%", "motion": "turns H₂O groups"}, {"frequency_cm-1": 702, "symmetry": "A2", "relative_intensity": null, "raman_active": true, "kinetic_energy": "H 97%", "motion": "turns H₂O groups"}, {"frequency_cm-1": 711, "symmetry": "B2 (∥ b)", "relative_intensity": 1, "raman_active": true, "kinetic_energy": "H 97%", "motion": "turns H₂O groups"}, {"frequency_cm-1": 769, "symmetry": "B1 (∥ a)", "relative_intensity": 20, "raman_active": true, "kinetic_energy": "H 95%", "motion": "turns H₂O groups"}, {"frequency_cm-1": 773, "symmetry": "A2", "relative_intensity": null, "raman_active": true, "kinetic_energy": "H 99%", "motion": "turns H₂O groups"}, {"frequency_cm-1": 801, "symmetry": "A2", "relative_intensity": null, "raman_active": true, "kinetic_energy": "H 95%", "motion": "turns H₂O groups"}, {"frequency_cm-1": 807, "symmetry": "B2 (∥ b)", "relative_intensity": 2, "raman_active": true, "kinetic_energy": "H 95%", "motion": "turns H₂O groups"}, {"frequency_cm-1": 821, "symmetry": "A1 (∥ c)", "relative_intensity": 11, "raman_active": true, "kinetic_energy": "H 95%", "motion": "turns H₂O groups"}, {"frequency_cm-1": 832, "symmetry": "B2 (∥ b)", "relative_intensity": 8, "raman_active": true, "kinetic_energy": "H 96%", "motion": "turns H₂O groups"}, {"frequency_cm-1": 844, "symmetry": "B1 (∥ a)", "relative_intensity": 0, "raman_active": true, "kinetic_energy": "H 97%", "motion": "turns H₂O groups"}, {"frequency_cm-1": 861, "symmetry": "B1 (∥ a)", "relative_intensity": 0, "raman_active": true, "kinetic_energy": "H 96%", "motion": "turns H₂O groups"}, {"frequency_cm-1": 880, "symmetry": "A2", "relative_intensity": null, "raman_active": true, "kinetic_energy": "H 97%", "motion": "turns H₂O groups"}, {"frequency_cm-1": 902, "symmetry": "A1 (∥ c)", "relative_intensity": 6, "raman_active": true, "kinetic_energy": "H 90%", "motion": "turns H₂O groups"}, {"frequency_cm-1": 906, "symmetry": "B2 (∥ b)", "relative_intensity": 6, "raman_active": true, "kinetic_energy": "H 87%", "motion": "turns H₂O groups"}, {"frequency_cm-1": 916, "symmetry": "A2", "relative_intensity": null, "raman_active": true, "kinetic_energy": "H 99%", "motion": "turns H₂O groups"}, {"frequency_cm-1": 924, "symmetry": "A1 (∥ c)", "relative_intensity": 0, "raman_active": true, "kinetic_energy": "O 99%", "motion": "stretches P–O symmetrically"}, {"frequency_cm-1": 942, "symmetry": "B1 (∥ a)", "relative_intensity": 2, "raman_active": true, "kinetic_energy": "H 94%", "motion": "turns H₂O groups"}, {"frequency_cm-1": 957, "symmetry": "B2 (∥ b)", "relative_intensity": 5, "raman_active": true, "kinetic_energy": "H 93%", "motion": "turns H₂O groups"}, {"frequency_cm-1": 980, "symmetry": "A1 (∥ c)", "relative_intensity": 0, "raman_active": true, "kinetic_energy": "H 85%", "motion": "turns H₂O groups"}, {"frequency_cm-1": 989, "symmetry": "B1 (∥ a)", "relative_intensity": 20, "raman_active": true, "kinetic_energy": "O 55%, P 43%", "motion": "stretches P–O antisymmetrically"}, {"frequency_cm-1": 991, "symmetry": "B2 (∥ b)", "relative_intensity": 11, "raman_active": true, "kinetic_energy": "O 46%, P 44%", "motion": "stretches P–O antisymmetrically"}, {"frequency_cm-1": 992, "symmetry": "A1 (∥ c)", "relative_intensity": 18, "raman_active": true, "kinetic_energy": "O 50%, P 36%", "motion": "stretches P–O antisymmetrically"}, {"frequency_cm-1": 1562, "symmetry": "A1 (∥ c)", "relative_intensity": 0, "raman_active": true, "kinetic_energy": "H 94%", "motion": "bends H₂O groups"}, {"frequency_cm-1": 1599, "symmetry": "A2", "relative_intensity": null, "raman_active": true, "kinetic_energy": "H 94%", "motion": "bends H₂O groups"}, {"frequency_cm-1": 1625, "symmetry": "B2 (∥ b)", "relative_intensity": 0, "raman_active": true, "kinetic_energy": "H 94%", "motion": "bends H₂O groups"}, {"frequency_cm-1": 1633, "symmetry": "B1 (∥ a)", "relative_intensity": 0, "raman_active": true, "kinetic_energy": "H 95%", "motion": "bends H₂O groups"}, {"frequency_cm-1": 1654, "symmetry": "A1 (∥ c)", "relative_intensity": 0, "raman_active": true, "kinetic_energy": "H 94%", "motion": "bends H₂O groups"}, {"frequency_cm-1": 1708, "symmetry": "A1 (∥ c)", "relative_intensity": 0, "raman_active": true, "kinetic_energy": "H 95%", "motion": "bends H₂O groups"}, {"frequency_cm-1": 3062, "symmetry": "A2", "relative_intensity": null, "raman_active": true, "kinetic_energy": "H 94%", "motion": "stretches O–H"}, {"frequency_cm-1": 3090, "symmetry": "B2 (∥ b)", "relative_intensity": 100, "raman_active": true, "kinetic_energy": "H 93%", "motion": "stretches O–H"}, {"frequency_cm-1": 3108, "symmetry": "B1 (∥ a)", "relative_intensity": 7, "raman_active": true, "kinetic_energy": "H 92%", "motion": "stretches O–H antisymmetrically"}, {"frequency_cm-1": 3123, "symmetry": "A1 (∥ c)", "relative_intensity": 48, "raman_active": true, "kinetic_energy": "H 95%", "motion": "stretches O–H"}, {"frequency_cm-1": 3138, "symmetry": "A2", "relative_intensity": null, "raman_active": true, "kinetic_energy": "H 92%", "motion": "stretches O–H"}, {"frequency_cm-1": 3150, "symmetry": "A1 (∥ c)", "relative_intensity": 88, "raman_active": true, "kinetic_energy": "H 95%", "motion": "stretches O–H"}, {"frequency_cm-1": 3151, "symmetry": "B2 (∥ b)", "relative_intensity": 51, "raman_active": true, "kinetic_energy": "H 92%", "motion": "stretches O–H"}, {"frequency_cm-1": 3161, "symmetry": "B1 (∥ a)", "relative_intensity": 71, "raman_active": true, "kinetic_energy": "H 94%", "motion": "stretches O–H"}, {"frequency_cm-1": 3218, "symmetry": "B1 (∥ a)", "relative_intensity": 74, "raman_active": true, "kinetic_energy": "H 92%", "motion": "stretches O–H antisymmetrically"}, {"frequency_cm-1": 3236, "symmetry": "A1 (∥ c)", "relative_intensity": 31, "raman_active": true, "kinetic_energy": "H 93%", "motion": "stretches O–H"}, {"frequency_cm-1": 3258, "symmetry": "B2 (∥ b)", "relative_intensity": 44, "raman_active": true, "kinetic_energy": "H 92%", "motion": "stretches O–H"}, {"frequency_cm-1": 3316, "symmetry": "A1 (∥ c)", "relative_intensity": 9, "raman_active": true, "kinetic_energy": "H 96%", "motion": "stretches O–H symmetrically"}]}}, "ground_state": {"method": "r²SCAN+U", "program": "dft", "energy_above_hull_meV_per_atom": 0, "magnetic_order": "ferromagnetic", "kind_of_order_is_decided_in_this_method": false}, "notes_on_the_results": {"notes": ["The second strongest line, at 3150 cm⁻¹, is 88% as strong as the strongest, so a small error could make them change places. No line or strength counts as a value, since the structure is unstable.", "The Born charges, as means over directions and each element's atoms, are 1.28 for Cs, 2.05 for Fe, 0.70 for H, 3.19 for P and −1.49 for O. A line's dipole needn't follow from the mean Born charges, since their principal values run from 0.17 to 1.61 for H and from −2.50 to −0.87 for O.", "An imaginary frequency means that in r²SCAN+U the crystal would distort along that vibration. Moving the atoms along the vibration at 78i cm⁻¹ would lower the space group to Cm.", "The remaining notes are on the crystal's structure and ground state.", "The crystal's relaxation began in space group F-43m with 25 atoms in the primitive cell, and didn't keep that symmetry.", "The lowest calculated mixture of competing phases rests on the fitted energy of Fe, with which that metal's compounds are usually off by 0.1 eV for each of its atoms, and seldom by over 0.3. Alloys and other metal-rich compounds of Fe are left out in r²SCAN+U, and one of them might lower the mixture.", "The magnetic order is undecided, since the lowest states are too close to rank with confidence."]}, "run_times": {"this_property": ["r²SCAN+U finite-difference Γ-point phonons with their ground state (25 atoms, 48 k-points, spin-polarised): 6.6 min on 16 vCPUs (AMD EPYC).", "r²SCAN+U single point with Berry-phase polarisation, 11 runs (25 atoms, 4×4×4 k-mesh, spin-polarised): 28 to 39 s each on 4 vCPUs (AMD EPYC), summing to 6.0 min.", "r²SCAN+U single point with Berry-phase polarisation, 41 runs (25 atoms, 4×4×4 k-mesh, spin-polarised): 8 to 36 s each on 16 vCPUs, summing to 13 min.", "HSE06 single point (25 atoms, 16 k-points, spin-polarised): 79 s on 16 vCPUs (AMD EPYC).", "HSE06 DFPT permittivity and Born charges with their ground state (25 atoms, 16 k-points, spin-polarised): 7.0 min on 32 vCPUs (AMD EPYC).", "Together these used 9.7 vCPU-hours."]}}